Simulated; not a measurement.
{"formula": "SrBi2Ta2O9", "space_group": "Cmc2_1", "property": "Pockels effect", "method": {"name": "r²SCAN perturbation theory for χ⁽²⁾, the Raman tensors and the Born charges, and r²SCAN+rVV10 finite displacements for the vibrations at Γ, in a clamped cell at 0 K and at low optical frequency", "program": "The DFT code, with our own scripts for combining those by Veithen, Gonze and Ghosez's formula", "known_error": "The error of these figures isn't known, since our tests against measurement counted no such run."}, "notes": ["Where a cation has a lone pair, as Pb, Bi and Sn can, r²SCAN can greatly overstate the polar distortion, as it did in PbTiO₃ and Sn₂P₂S₆.", "The values leave out spin–orbit coupling.", "The remaining notes are on the crystal's structure and ground state.", "A crystal with this formula and space group has been made, but this one began from another, predicted structure, and needn't have the same arrangement of atoms.", "Without spin–orbit coupling, a wide gap in r²SCAN+rVV10 of an oxide of Bi is typically within about 10% of the measured edge of absorption.", "With spin–orbit coupling a gap in r²SCAN+rVV10 is usually too narrow, so it needn't be nearer the real one than the gap without."], "caution": "Some of these results are doubtful; see the notes after them.", "structure": {"cell": {"a": 30, "b": 5.529, "c": 5.512}, "sites": [["Sr", "4a", 0, 0.2452, 0], ["Bi", "8b", 0.1978, 0.2712, 0.564], ["Ta", "8b", 0.0691, 0.2536, 0.5001], ["O", "4a", 0, 0.2089, 0.5018], ["O", "8b", 0.0556, 0.5009, 0.7503], ["O", "8b", 0.0685, -0.0011, 0.2522], ["O", "8b", 0.131, 0.324, 0.5017], ["O", "8b", 0.2154, 0.39, 0.2151]], "relaxed_in": "r²SCAN+rVV10", "starting_structure": "a calculated one from the Materials Project"}, "values": {"largest_r_pm_per_V": null, "largest_n3r_pm_per_V": null, "largest_n3r_over_the_permittivity_along_the_field_pm_per_V": null}, "ground_state": {"method": "r²SCAN+rVV10", "program": "dft", "energy_above_hull_meV_per_atom": 120, "magnetic_order": "none"}, "notes_on_the_results": {"notes": ["This run failed a check, so its figures are only in these notes, as calculated, and aren't given as values. The polar vibrations' springs are so weak, above all that of the one at 16 cm⁻¹, that an error of 0.06 eV/Å² in the force constants could change the result by more than a quarter. That vibration's kinetic energy is 89% Bi and 11% O.", "The electrons' response keeps r²SCAN's own gap, which is about 2.8 eV on its k-mesh, though a mesh can miss the band edges. The cell is clamped, as above its acoustic resonances, so the part that a piezoelectric strain adds is left out.", "r in pm/V, with its electrons' and its ions' parts in brackets, and x, y and z along a, b and c: r₅₁ = −1.86 (−0.02, −1.84), r₂₃ = −1.68 (−0.46, −1.22), r₄₂ = −1.62 (−0.44, −1.18), r₁₃ = −1.42 (−0.02, −1.40), r₃₃ = −1.34 (+0.66, −1.99), and symmetry gives the rest.", "The largest coefficient for any polarisation of the light and direction of the field is 2.32 pm/V, for light polarised at θ = 45° from z and φ = 0° from x, and a field at θ = 54° from z and φ = 0° from x. The clamped permittivity along that field is 30.5.", "Of that coefficient, taken as positive, the electrons give −0.17 pm/V and the ions +2.49. The ions' largest parts come from the vibrations at 76 cm⁻¹ (−1.78 pm/V, with its kinetic energy 47% on O and 42% on Bi) and 77 cm⁻¹ (+1.32 pm/V, with 58% on O and 32% on Bi). With the force constants stiffer by an assumed error of 0.06 eV/Å², the largest r would be about 2.45 pm/V. With them as much softer, it could change far more.", "The electrons' refractive index n at low frequency is 2.154 for light polarised along a, 2.090 along b and 2.136 along c. A field E changes the refractive index n by −n³rE/2.", "The product n³r reaches 22.9 pm/V, for about the same light and field as r.", "The ratio of n³r to the clamped permittivity along the field reaches 0.92 pm/V, for light polarised at θ = 46° from z and φ = 0° from x, and a field at θ = 78° from z and φ = 0° from x. There n is 2.146, the clamped permittivity is 22.6, and r is 2.11 pm/V, of which the electrons give −0.05 pm/V and the ions +2.16. The ions' largest parts come from the vibrations at 93 cm⁻¹ (+0.96 pm/V, with its kinetic energy 59% on O, 21% on Bi and 17% on Ta) and 178 cm⁻¹ (+0.66 pm/V, with 91% on O). With the force constants stiffer by an assumed error of 0.06 eV/Å², the r in the largest n³r over the permittivity would be about 2.26 pm/V. With them as much softer, it could change far more.", "The remaining notes are on the crystal's structure and ground state.", "The crystal's relaxation moved far from the starting structure.", "The crystal lies 120 meV per atom above another structure of this formula, a measured one (COD 1525918) in space group Cmc2_1 too but with its atoms arranged differently."]}, "run_times": {"this_property": ["r²SCAN DFPT Raman tensors and χ⁽²⁾ with their ground state (28 atoms, 20 k-points, further k-points of its own for the field's response): 4.1 min on 16 vCPUs (AMD EPYC).", "r²SCAN+rVV10 finite-difference Γ-point phonons with their ground state (28 atoms, 30 k-points): 6.2 min on 16 vCPUs (AMD EPYC).", "r²SCAN DFPT permittivity and Born charges with their ground state (28 atoms, 30 k-points, further k-points of its own for the field's response): 39 s on 16 vCPUs (AMD EPYC).", "Together these used 2.9 vCPU-hours."]}}